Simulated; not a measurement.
{"formula": "Eu2IBr3", "space_group": "P6_3mc", "property": "magnetic ground state among collinear orders", "method": {"name": "r²SCAN+rVV10", "program": "dft", "known_error": "On compounds whose moments are Eu's in our tests, it told rightly whether a magnet has a net moment or is an antiferromagnet in 40 of 65, gave a net moment to 25 of the 51 antiferromagnets, and gave moments to all 6 that have no magnetic order. Its competing phases and elements may have used any of our builds. Put on one zero, their energies agreed within 0.13 meV per atom in nine of ten, but about one magnetic run in fifty ended in another state."}, "notes": ["The moments are spins alone, and a site's is that within a sphere whose radius is about 0.4 of its atom's shortest bond.", "A label such as Eu1 counts that element's sites, in the structure's order.", "The values with spin–orbit coupling rest on a further run, with no atom moved and the spins started along c. All the others leave it out.", "r²SCAN can make the volume of a compound of divalent Eu 5% too small.", "r²SCAN puts europium's filled 4f states too high, so the real gap may be much wider than r²SCAN's.", "With spin–orbit coupling a gap in r²SCAN+rVV10 is usually too narrow, so it needn't be nearer the real one than the gap without."], "caution": "Some of these results are doubtful; see the notes after them.", "values": {"magnetic_order": "ferromagnetic", "kind_of_order_is_decided_in_this_method": false, "net_moment_μB_per_formula_unit": 14.0, "magnetisation_T": 0.73, "site_moments_μB": {"Eu1": 6.89, "Eu2": 6.9, "I": -0.03}, "with_spin_orbit": {"sizes_of_spin_moments_μB": {"Eu": 6.87}, "net_spin_moment_μB_per_formula_unit": 13.96}, "without_it_on_the_same_k_points": {"sizes_of_spin_moments_μB": {"Eu": 6.9}, "net_spin_moment_μB_per_formula_unit": 14.0}, "list_of_orders": [{"order": "parallel spins", "energy_meV_per_magnetic_atom": 0}, {"order": "spins opposed in none of the Eu1–Eu1 pairs at 4.52 Å, none of the Eu1–Eu2 pairs at 6.52 Å and all at 6.63 Å", "energy_meV_per_magnetic_atom": 0.0}, {"order": "spins opposed in none of the Eu1–Eu1 pairs at 4.52 Å, half of the Eu1–Eu2 pairs at 6.52 Å and half at 6.63 Å", "energy_meV_per_magnetic_atom": 0.1}]}, "structure": {"cell": {"a": 4.516, "c": 25.201}, "sites": [["Eu", "2b", "1/3", "2/3", 0], ["Eu", "2b", "1/3", "2/3", 0.263], ["I", "2b", "1/3", "2/3", 0.5756], ["Br", "2a", 0, 0, 0.2022], ["Br", "2a", 0, 0, 0.4402], ["Br", "2b", "1/3", "2/3", 0.8248]], "relaxed_in": "r²SCAN+rVV10", "starting_structure": "a calculated one from the Open Quantum Materials Database"}, "ground_state": {"method": "r²SCAN+rVV10", "program": "dft", "energy_above_hull_meV_per_atom": 66}, "notes_on_the_results": {"notes": ["By their coarse meshes of k-points, the list's energies can be several meV off.", "The lowest orders that were compared lie within 1 meV per magnetic atom of each other, so in this method the crystal would order only below about 10 K, if at all, unless other pairs of spins couple more strongly.", "The magnetic order is undecided, since the lowest states are too close to rank with confidence. One of them has opposed spins and no net moment, and the values are for another.", "This is the lowest state found from ten collinear starts. The list's distances and energies, per Eu, are from rougher runs with fewer k-points, on the structure relaxed from parallel spins. With the full k-points, and relaxed only where that promised a gain, the best other state lies within 0.1 meV per Eu of it. The gap depends on the order: in r²SCAN+rVV10 and on the same k-points, another state, with opposed spins and no net moment, has a gap that is 0.05 eV wider. The list leaves out further states, from +0.1 up."]}}